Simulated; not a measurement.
{"formula": "NbMn4Ru", "space_group": "F-43m", "property": "plasma frequency and Fermi velocity", "method": {"name": "r²SCAN", "program": "The DFT code and BoltzTraP2 26.3.1", "known_error": "In our tests on 28 metals, its plasma frequencies missed the measured ones by 13% in the median and were mostly too high, most of all in the magnets Fe and FeSn, at 1.7 and 2.6 times the measured."}, "notes": ["BoltzTraP2 interpolated the bands from 428 irreducible k-points. The sums over the Fermi surface are at 300 K, without spin–orbit coupling, averaged over magnetic domains. The plasma frequency is Drude's, unscreened. All electrons are taken to have one mean free path λ, which isn't calculated. Correlations that make electrons heavier are left out.", "These are the figures of the magnetic order that is given, and can change much with that order.", "The remaining notes are on the crystal's structure and ground state.", "r²SCAN can give a metal moments that are too large, or that the real one lacks, and can choose the wrong order."], "caution": "The crystal's structure or ground state is in some doubt; see the notes after the results.", "values": {"plasma_frequency_eV": 2.19, "rms_fermi_velocity_1e5_m_per_s": 1.63, "resistivity_times_mean_free_path_1e-16_ohm_m2": 18.5}, "structure": {"cell": {"a": 6.843}, "sites": [["Nb", "4a", 0, 0, 0], ["Mn", "16e", 0.6246, 0.6246, 0.6246], ["Ru", "4c", 0.25, 0.25, 0.25]], "relaxed_in": "r²SCAN", "starting_structure": "a calculated one from the Alexandria database"}, "ground_state": {"method": "r²SCAN", "program": "dft", "energy_above_hull_meV_per_atom": 150, "magnetic_order": "antiferromagnetic"}, "notes_on_the_results": {"notes": ["On their own k-mesh, these sums have 0.92 states per eV and atom at the Fermi level.", "The remaining notes are on the crystal's structure and ground state.", "Another structure of this formula, one from our own calculations in space group P-6m2, lies 28 meV per atom below the crystal.", "In its magnetic order, a distortion strains the crystal by up to 2.1%, which is averaged out in the structure that is given."]}, "run_times": {"this_property": ["r²SCAN single point with band energies, 3 runs (6 atoms, 10×10×10 k-mesh, spin-polarised): from 19 s (bands at 171 k-points) to 32 s (bands at 428 k-points) on 16 vCPUs (AMD EPYC), summing to 78 s.", "BoltzTraP2, band interpolation and Boltzmann transport, 2 runs (6 atoms, 10 bands): 6 s (171 irreducible k-points) and 8 s (428 irreducible k-points) on 4 vCPUs (AMD EPYC).", "Together these used 22 vCPU-minutes."]}}